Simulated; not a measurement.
{"formula": "CdSeO4", "space_group": "Pmn2_1", "property": "electric field gradients and quadrupole couplings", "method": {"name": "r²SCAN", "program": "dft", "known_error": "In our tests on 74 crystals, 83 quadrupole couplings of various elements lay typically 10% from the measured ones, and within 25% four times in five, though small ones can be far off."}, "notes": ["The gradients are for atoms at rest. Vzz is the tensor's principal value of largest size. A coupling is the size of eQVzz/h, for the isotope's tabulated quadrupole moment Q (Stone, IAEA, INDC(NDS)-0833, 2021). A site's number counts its element's sites in the structure's order.", "The remaining notes are on the crystal's structure and ground state.", "The gap in r²SCAN is typically 20 to 30% too narrow, by our tests."], "structure": {"cell": {"a": 6.602, "b": 4.948, "c": 4.968}, "sites": [["Cd", "2a", 0, 0.1024, 0], ["Se", "2a", 0, 0.653, 0.4604], ["O", "2a", 0, 0.3308, 0.3901], ["O", "2a", 0, 0.6895, 0.7883], ["O", "4b", 0.1958, 0.8082, 0.3179]], "relaxed_in": "r²SCAN", "starting_structure": "a calculated one from the Materials Cloud three-dimensional crystals database, as copied in the data set Massive Atomic Diversity"}, "values": {"sites": {"Cd": {"Vzz_1e21_V_per_m2": 7.52, "asymmetry": 0.26}, "Se": {"Vzz_1e21_V_per_m2": -3.18, "asymmetry": 0.11}, "O1": {"Vzz_1e21_V_per_m2": 17.8, "asymmetry": 0.24, "Vzz_axis": "towards a neighbouring Se", "isotope": "17O", "quadrupole_coupling_size_MHz": 11.0, "highest_NQR_line_MHz": 3.27}, "O2": {"Vzz_1e21_V_per_m2": 17.5, "asymmetry": 0.24, "Vzz_axis": "towards a neighbouring Se", "isotope": "17O", "quadrupole_coupling_size_MHz": 10.8, "highest_NQR_line_MHz": 3.2}, "O3": {"Vzz_1e21_V_per_m2": 16.8, "asymmetry": 0.37, "Vzz_axis": "towards a neighbouring Se", "isotope": "17O", "quadrupole_coupling_size_MHz": 10.4, "highest_NQR_line_MHz": 3.04}}}, "ground_state": {"method": "r²SCAN", "program": "dft", "energy_above_hull_meV_per_atom": 8, "magnetic_order": "none"}, "notes_on_the_results": {"notes": ["By Löwdin's projections, O1's p orbital along the axis of Vzz holds 1.38 electrons, and the two across it 1.82 each on average; O2's p orbital along the axis of Vzz holds 1.38 electrons, and the two across it 1.82 each on average; O3's p orbital along the axis of Vzz holds 1.40 electrons, and the two across it 1.83 each on average. These counts move charge from anions to cations, so they compare only between sites with like neighbours, and to about 0.03 electron. In our tests such counts followed large changes of a gradient, but not always those of about 10%.", "The remaining notes are on the crystal's structure and ground state.", "The crystal lies 8 meV per atom above another structure of this formula, one from the Materials Project in space group Cmcm."]}, "run_times": {"this_property": ["r²SCAN single point with electric field gradients (12 atoms, 240 k-points): 18 s on 4 vCPUs (AMD EPYC).", "r²SCAN single point (12 atoms, 240 k-points): 19 s on 4 vCPUs (AMD EPYC).", "Together these used 2.5 vCPU-minutes."]}}